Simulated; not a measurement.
{"material": "Au(001) on LaOBr(001) (matlockite structure)", "family": "metal films on oxides and halides", "design": {"metal": "Au(001)", "substrate": "LaOBr(001)"}, "interface": "Au(001) on LaOBr(001) (matlockite structure)", "metal_structure": "fcc", "model": "A clean film on a clean face, at 0 K. It is strained to a common cell with at least six of its atoms to a layer, and never to a smaller one or a multiple of that, even where the two lattices match, so it usually meets the face at many different sites. The work of adhesion is the work to part them, or twice the metal's surface energy if that is less. The contact angle follows from it by the Young–Dupré equation.", "method": "r²SCAN+rVV10 with PAW at 450 eV, in the DFT code. The learned potential PET-MAD searched for the face's reconstruction and the film's placing, and DFT relaxed the lowest that it found, with the ceramic's lower half held and the film's outer layers rigid. There is no dipole correction. Each material's crystal and surface energy, and an insulator's band edges, were calculated once beforehand, and aren't among this design's timed runs.", "check_against_measurements": {"summary": "The work of adhesion was compared with published wetting, mostly read at second hand (Harding 1970, Ogino 1973, Li 1992, Gladkikh 2015, and others). Nearly all is of liquid drops, whose works were divided by 0.78, the median ratio of the liquids' measured tensions to the calculated surface energies. On 46 pairs, changes were 0.73 J/m² off, against 0.84 for predicting none, but changes of substrate alone were no better than predicting none, and Fe, Co and Ni on silica came out about 1 J/m² too low. So the least change is supported only for a change of metal. A single contact angle, fitted to all pairs, does better, at 0.60. Pairs that reacted in the laboratory were left out, though some are allowed here, such as Ti on MgO. The angle was not scored, and the height and the barrier are unchecked. Three pairs that were found later, on Y₂O₃ and BaTiO₃, were missed by 0.4 to 0.6 J/m², and leave those figures nearly as they are. Only 16 of the listed crystals were compared, so the rest are unchecked, as are films of Sb, Bi and compounds.", "properties": {"work of adhesion": {"bar": "missed, with an error in a change of 0.73 J/m² where at most 0.45 was allowed, and 73% of signs right where 80% were needed", "least_change_taken_as_resolved": "0.8 J/m²"}}, "failed": {"a work of adhesion's change between two substrates": "an error in a change of 0.68 J/m², against a bar of 0.45 and 0.60 for predicting no change"}}, "work_of_adhesion_J_per_m2": 0.43, "work_to_part_J_per_m2": 0.43, "work_to_part_before_sides_relax_J_per_m2": 0.43, "work_to_part_by_PET_MAD_J_per_m2": 0.08, "given_back_as_sides_relax_J_per_m2": {"film": 0.0, "ceramic": 0.01}, "contact_angle_degrees": 134, "metal_surface_energy_J_per_m2": 1.39, "ceramic_surface_energy_mean_of_both_faces_J_per_m2": 0.23, "first_layer_above_highest_ceramic_atom_angstrom": 2.98, "first_layer_to_nearest_ceramic_atom": {"Au–Br": {"least_angstrom": 2.99, "mean_angstrom": 3.43, "film_atoms": 10, "film_atoms_near_the_least": 5, "near_means_within_angstrom": 0.35}, "Au–La": {"least_angstrom": 4.5, "mean_angstrom": 4.82, "film_atoms": 10, "film_atoms_near_the_least": 6, "near_means_within_angstrom": 0.35}, "Au–O": {"least_angstrom": 5.77, "mean_angstrom": 5.85, "film_atoms": 10, "film_atoms_near_the_least": 10, "near_means_within_angstrom": 0.35}}, "in_the_top_angstrom_of_a_cell_of_the_bare_face": "1 Br", "area_angstrom2": 85.8, "film_principal_strains": [0.0105, 0.0105], "angle_as_laid_between_film_shortest_in_plane_bond_and_face_shortest_repeat_degrees": 8.1, "k_mesh": [3, 3, 1], "electron_barrier_with_HSE06_edges_eV": 2.04, "ceramic_HSE06_gap_on_its_mesh_eV": 5.18, "barrier_range_over_the_middle_atoms_eV": 0.14, "barrier_definition": "The bulk's HSE06 conduction edge, lined up on the electrostatic potential at the slab's middle atoms, less the slab's r²SCAN+rVV10 Fermi level. The range is the span of those atoms' line-ups. That span is between single sites of a thin, relaxed slab, and isn't the mean's error. In 173 test designs the innermost atoms alone moved the mean by at most about 0.25 eV.", "bulk_HSE06_and_r2SCAN_edges_seconds_on_16_CPUs": 27, "crystals": ["LaOBr is indexed in P4/nmm, with a = 4.143 Å, c = 7.410 Å, as DFT relaxed it. It started from the Crystallography Open Database's entry 1530049, which PET-MAD relaxed first."], "structure_relaxed_by_PET_MAD": {"cell_angstrom": [[4.143, 8.287, 0.0], [-8.287, 4.143, 0.0], [0.0, 0.0, 33.144]], "elements": ["Br", "Br", "Br", "Br", "Br", "La", "La", "La", "La", "La", "O", "O", "O", "O", "O", "O", "O", "O", "O", "O", "La", "La", "La", "La", "La", "Br", "Br", "Br", "Br", "Br", "Br", "Br", "Br", "Br", "Br", "La", "La", "La", "La", "La", "O", "O", "O", "O", "O", "O", "O", "O", "O", "O", "La", "La", "La", "La", "La", "Br", "Br", "Br", "Br", "Br", "Au", "Au", "Au", "Au", "Au", "Au", "Au", "Au", "Au", "Au", "Au", "Au", "Au", "Au", "Au", "Au", "Au", "Au", "Au", "Au", "Au", "Au", "Au", "Au", "Au", "Au", "Au", "Au", "Au", "Au", "Au", "Au", "Au", "Au", "Au", "Au", "Au", "Au", "Au", "Au"], "positions_angstrom": [[-2.073, 4.141, 5.5], [-2.073, 8.285, 5.5], [-6.217, 4.141, 5.5], [2.07, 4.141, 5.5], [2.07, 8.285, 5.5], [-4.145, 6.213, 7.087], [-4.145, 10.357, 7.087], [-0.002, 2.07, 7.087], [-0.002, 6.213, 7.087], [-0.002, 10.357, 7.087], [-4.146, 4.142, 8.278], [-4.146, 8.285, 8.278], [4.141, 8.285, 8.278], [-0.002, 4.142, 8.278], [-0.002, 8.285, 8.278], [-2.074, 6.214, 8.278], [-2.074, 10.357, 8.278], [-6.217, 6.214, 8.278], [2.07, 6.214, 8.278], [-2.074, 2.07, 8.278], [-2.074, 4.142, 9.472], [-2.074, 8.285, 9.472], [-6.217, 4.142, 9.472], [2.07, 4.142, 9.472], [2.07, 8.285, 9.472], [-4.143, 6.215, 10.97], [-4.143, 10.359, 10.97], [0.0, 2.072, 10.97], [0.0, 6.215, 10.97], [-4.143, 2.072, 10.97], [-2.068, 4.144, 13.087], [-2.071, 8.285, 13.086], [-6.213, 4.143, 13.087], [2.075, 4.142, 13.088], [2.076, 8.284, 13.086], [-4.141, 6.211, 14.58], [-4.136, 10.356, 14.579], [0.004, 2.073, 14.579], [0.007, 6.215, 14.578], [0.004, 10.357, 14.578], [-4.137, 4.141, 15.799], [-4.136, 8.284, 15.799], [4.154, 8.286, 15.793], [0.01, 4.146, 15.802], [0.01, 8.286, 15.795], [-2.063, 6.213, 15.792], [-2.062, 10.356, 15.8], [-6.209, 6.213, 15.8], [2.083, 6.212, 15.798], [-2.063, 2.072, 15.794], [-2.066, 4.148, 16.984], [-2.064, 8.28, 16.983], [-6.214, 4.142, 16.987], [2.08, 4.143, 16.982], [2.084, 8.288, 16.981], [-4.123, 6.199, 18.554], [-4.127, 10.367, 18.564], [-0.018, 2.06, 18.558], [-0.002, 6.242, 18.564], [0.018, 10.348, 18.561], [-4.455, 19.787, 21.495], [-4.838, 16.85, 21.504], [-5.239, 13.939, 21.487], [-1.554, 19.374, 21.496], [-7.313, 20.239, 21.493], [-7.69, 17.299, 21.498], [-8.131, 14.395, 21.502], [-1.938, 16.471, 21.474], [-10.594, 17.702, 21.495], [-6.894, 23.134, 21.506], [-2.769, 21.025, 23.516], [-3.182, 18.123, 23.523], [-3.586, 15.219, 23.521], [-4.007, 12.327, 23.532], [-5.663, 21.449, 23.52], [-6.078, 18.544, 23.533], [-6.487, 15.63, 23.522], [-8.569, 21.861, 23.52], [-8.973, 18.963, 23.52], [-9.381, 16.058, 23.524], [-4.421, 19.789, 25.594], [-4.835, 16.889, 25.594], [-5.25, 13.988, 25.594], [-1.521, 19.375, 25.594], [-7.322, 20.204, 25.594], [-7.736, 17.303, 25.594], [-8.15, 14.403, 25.594], [-1.935, 16.474, 25.594], [-10.636, 17.718, 25.594], [-6.907, 23.104, 25.594], [-2.764, 21.032, 27.644], [-3.178, 18.132, 27.644], [-3.592, 15.232, 27.644], [-4.007, 12.331, 27.644], [-5.664, 21.447, 27.644], [-6.078, 18.546, 27.644], [-6.493, 15.646, 27.644], [-8.564, 21.861, 27.644], [-8.979, 18.961, 27.644], [-9.393, 16.06, 27.644]]}, "structure_relaxed_by_DFT": {"cell_angstrom": [[4.143, 8.287, 0.0], [-8.287, 4.143, 0.0], [0.0, 0.0, 33.144]], "elements": ["Br", "Br", "Br", "Br", "Br", "La", "La", "La", "La", "La", "O", "O", "O", "O", "O", "O", "O", "O", "O", "O", "La", "La", "La", "La", "La", "Br", "Br", "Br", "Br", "Br", "Br", "Br", "Br", "Br", "Br", "La", "La", "La", "La", "La", "O", "O", "O", "O", "O", "O", "O", "O", "O", "O", "La", "La", "La", "La", "La", "Br", "Br", "Br", "Br", "Br", "Au", "Au", "Au", "Au", "Au", "Au", "Au", "Au", "Au", "Au", "Au", "Au", "Au", "Au", "Au", "Au", "Au", "Au", "Au", "Au", "Au", "Au", "Au", "Au", "Au", "Au", "Au", "Au", "Au", "Au", "Au", "Au", "Au", "Au", "Au", "Au", "Au", "Au", "Au", "Au"], "positions_angstrom": [[-2.073, 4.141, 5.5], [-2.073, 8.285, 5.5], [-6.217, 4.141, 5.5], [2.07, 4.141, 5.5], [2.07, 8.285, 5.5], [-4.145, 6.213, 7.087], [-4.145, 10.357, 7.087], [-0.002, 2.07, 7.087], [-0.002, 6.213, 7.087], [-0.002, 10.357, 7.087], [-4.146, 4.142, 8.278], [-4.146, 8.285, 8.278], [4.141, 8.285, 8.278], [-0.002, 4.142, 8.278], [-0.002, 8.285, 8.278], [-2.074, 6.214, 8.278], [-2.074, 10.357, 8.278], [-6.217, 6.214, 8.278], [2.07, 6.214, 8.278], [-2.074, 2.07, 8.278], [-2.074, 4.142, 9.472], [-2.074, 8.285, 9.472], [-6.217, 4.142, 9.472], [2.07, 4.142, 9.472], [2.07, 8.285, 9.472], [-4.143, 6.215, 10.97], [-4.143, 10.359, 10.97], [0.0, 2.072, 10.97], [0.0, 6.215, 10.97], [-4.143, 2.072, 10.97], [-2.069, 4.143, 13.08], [-2.071, 8.286, 13.08], [-6.214, 4.144, 13.08], [2.074, 4.142, 13.08], [2.074, 8.285, 13.08], [-4.142, 6.213, 14.595], [-4.14, 10.355, 14.594], [0.003, 2.072, 14.594], [0.005, 6.214, 14.594], [0.002, 10.356, 14.591], [-4.142, 4.14, 15.786], [-4.142, 8.284, 15.79], [4.147, 8.285, 15.782], [0.005, 4.143, 15.79], [0.003, 8.285, 15.784], [-2.069, 6.214, 15.782], [-2.068, 10.356, 15.787], [-6.214, 6.215, 15.79], [2.076, 6.212, 15.789], [-2.07, 2.071, 15.784], [-2.069, 4.144, 16.984], [-2.069, 8.282, 16.985], [-6.215, 4.142, 16.986], [2.076, 4.142, 16.993], [2.078, 8.285, 16.983], [-4.133, 6.204, 18.527], [-4.133, 10.363, 18.529], [-0.009, 2.064, 18.526], [-0.003, 6.222, 18.525], [0.007, 10.352, 18.52], [-4.448, 19.8, 21.508], [-4.849, 16.856, 21.513], [-5.265, 13.952, 21.507], [-1.558, 19.374, 21.511], [-7.314, 20.232, 21.51], [-7.71, 17.29, 21.512], [-8.148, 14.401, 21.507], [-1.945, 16.469, 21.493], [-10.613, 17.698, 21.513], [-6.896, 23.12, 21.514], [-2.772, 21.023, 23.504], [-3.186, 18.118, 23.504], [-3.587, 15.218, 23.502], [-4.009, 12.324, 23.508], [-5.668, 21.448, 23.507], [-6.08, 18.542, 23.508], [-6.489, 15.632, 23.507], [-8.575, 21.859, 23.503], [-8.976, 18.964, 23.502], [-9.386, 16.059, 23.509], [-4.421, 19.785, 25.531], [-4.835, 16.884, 25.531], [-5.249, 13.984, 25.531], [-1.52, 19.37, 25.531], [-7.321, 20.199, 25.531], [-7.735, 17.299, 25.531], [-8.15, 14.398, 25.531], [-1.934, 16.47, 25.531], [-10.636, 17.713, 25.531], [-6.907, 23.099, 25.531], [-2.763, 21.028, 27.581], [-3.178, 18.127, 27.581], [-3.592, 15.227, 27.581], [-4.006, 12.326, 27.581], [-5.664, 21.442, 27.581], [-6.078, 18.542, 27.581], [-6.492, 15.641, 27.581], [-8.564, 21.856, 27.581], [-8.978, 18.956, 27.581], [-9.393, 16.056, 27.581]]}, "run_times": ["search of a film's placings with PET-MAD (100 atoms): 51 s on 16 vCPUs (AMD EPYC).", "r²SCAN+rVV10 relaxation of a slab, 5 runs (40 to 100 atoms): 34 to 295 s each on 16 vCPUs (AMD EPYC, Intel Xeon).", "r²SCAN+rVV10 levels of a slab (100 atoms): 117 s on 16 vCPUs (Intel Xeon)."]}